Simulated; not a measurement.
{"formula": "V2GeC", "space_group": "P6_3/mmc", "property": "surface energy and work function", "of": {"face": "(1 0 -1 1)", "terminations": ["V, with C at 1.07 Å beneath it as cut", "Ge, with V at 0.44 Å and C at 1.06 Å beneath it as cut"]}, "method": {"name": "r²SCAN on a slab", "program": "dft", "known_error": "In our r²SCAN tests, work functions were 0.2 eV too low on average and up to 0.7 (37 faces of 16 crystals), and five elements' mean surface energies within 21% of measurement; compounds' are untested."}, "notes": ["The surface stress is rough: in our test on one face of a metal, it went from 0.8 to 1.9 N/m with the mesh and the thickness.", "The cut isn't flat, but goes round some atoms.", "The cut breaks 32.5 V–V (2.75 to 3.00 Å), 13.5 V–Ge (2.60 Å) and 10.8 V–C (2.04 Å) bonds per nm², for the two new faces together.", "The slab's two sides differ, so its energy and stress are their means, and any pair of numbers is in the order of the terminations.", "The slab is bare and stoichiometric. A learned potential (PET-OMat) chose its cut and starting positions, from which r²SCAN relaxed it, with its middle held. A reconstruction may have been missed, and no other thickness was tried."], "structure": {"cell": {"a": 3.001, "c": 12.031}, "sites": [["V", "4f", "1/3", "2/3", 0.5888], ["Ge", "2c", "1/3", "2/3", 0.25], ["C", "2a", 0, 0, 0]], "relaxed_in": "r²SCAN", "starting_structure": "a calculated one from the Materials Project", "slab": {"atoms": 40, "thickness_A": 12.7, "surface_cell": {"a": 3.0, "b": 12.4, "gamma": 83.0}}}, "values": {"mean_surface_energy_J_per_m2": 2.05, "work_function_eV": [3.66, 4.05], "mean_tensile_surface_stress_averaged_over_directions_N_per_m": 2.4, "outer_atoms_move_out_from_slab_middle_A": [{"V": -0.28}, {"Ge": -0.1}]}, "ground_state": {"method": "r²SCAN", "program": "dft", "energy_above_hull_meV_per_atom": 0, "magnetic_order": "none"}, "run_times": {"this_property": ["The learned potential PET-OMat, first guess at the structure, which DFT may not use (8 atoms): 9 s on 4 vCPUs (AMD EPYC).", "The learned potential PET-OMat, screening and relaxations of candidate slabs, 3 runs (at most 112 atoms): from 23 s (1 face) to 3.6 min (13 faces) on 16 vCPUs (AMD EPYC), summing to 5.4 min.", "r²SCAN relaxation in a fixed cell, 2 runs (cell with vacuum, 5 steps): 10 s (8 atoms, 144 k-points) and 87 s (32 atoms, 36 k-points) on 4 vCPUs.", "r²SCAN relaxation in a fixed cell (40 atoms, 36 k-points, cell with vacuum, 6 steps): 6 s on one H100 GPU.", "r²SCAN single point, 5 runs: from 22 s (8 atoms, 324 k-points, cell with vacuum) to 3.3 min (32 atoms, 90 k-points, cell with vacuum) on 4 vCPUs, summing to 8.9 min.", "r²SCAN single point (40 atoms, 90 k-points, cell with vacuum): 6 s on one H100 GPU.", "Together these used 2.2 vCPU-hours and 13 s of an H100.", "These runs were for 3 cuts of its faces together."]}}